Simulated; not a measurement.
{"formula": "Li5AgSe3", "space_group": "C2/c", "property": "refractive index and optical absorption", "method": {"name": "r²SCAN by independent particles, moved to HSE06's gap, without excitons, local fields, phonons or spin–orbit coupling", "program": "dft", "known_error": "In our tests on 54 crystals with direct gaps over 1.2 eV, it missed the refractive index measured below the gap by 3% on average, while Abbe numbers were about a quarter too high, and absorption near the edge was often only half the measured."}, "notes": ["The onsets share the error of HSE06's gap. In our tests on 80 compounds of Cu or Ag, HSE06 missed the measured gap by 0.35 eV on average, and was usually too narrow.", "The remaining notes are on the crystal's structure and ground state.", "r²SCAN puts Cu's and Ag's filled d levels too high, so such a compound's gap is typically 0.6 to 1.1 eV too narrow, and can close."], "caution": "Some of these results are doubtful; see the notes after them.", "structure": {"cell": {"a": 13.598, "b": 6.074, "c": 8.556, "beta": 108.38}, "sites": [["Li", "4e", 0, 0.2413, 0.25], ["Li", "8f", 0.1631, 0.2569, 0.5868], ["Li", "8f", 0.1655, 0.2464, 0.078], ["Ag", "4e", 0, 0.7263, 0.25], ["Se", "4a", 0, 0, 0], ["Se", "8f", 0.173, 0.4858, 0.3366]], "relaxed_in": "r²SCAN", "starting_structure": "a calculated one from the Alexandria database"}, "values": {"refractive_index_at_long_wavelengths": 2.2, "electronic_permittivity": 4.84, "refractive_index_at_589_nm": 2.32, "refractive_index_at_589_nm_by_polarisation": {"nearly perpendicular to the bc plane": 2.3, "along b": 2.32, "at 3° from c": 2.35}, "birefringence_at_long_wavelengths": 0.023, "birefringence_at_589_nm": 0.049, "abbe_number": 11, "onset_of_direct_absorption_at_1_per_μm_eV": 2.89, "onset_above_band_gap_eV": 0.07, "onset_of_direct_absorption_at_10_per_μm_eV": 3.58, "direct_absorption_at_589_nm_per_μm": 0, "efficiency_of_an_ideal_solar_cell_0.5_μm_thick_by_direct_absorption_percent": 5.9}, "ground_state": {"method": "r²SCAN", "program": "dft", "energy_above_hull_meV_per_atom": 9, "magnetic_order": "none"}, "notes_on_the_results": {"notes": ["Every transition is moved up by 0.48 eV, which makes the least direct gap 2.82 eV, as in HSE06. That is also its band gap.", "The transition across r²SCAN's least direct gap, at Γ, is allowed: its Kane energy 2|p|²/m is 2.57 eV, as a mean over polarisations. Another strong transition lies only 0.09 eV higher, and isn't counted.", "Some polarisation reaches 1 per μm at 2.83 eV, and at 2.93 eV all of them do, a spread of 0.09 eV. The first polarisation lies at 5° from c and the last nearly perpendicular to the bc plane, 89° apart.", "Up to 10 eV, the mean ε₂, smoothed by 0.1 eV, has peaks of 3.2 at 4.0 eV and 10 at 7.1 eV.", "Sunlight (AM1.5G) offers 3.0 mA/cm² above the band gap of 2.82 eV, of which a film 500 nm thick on a mirror, with no reflection at its front, absorbs 2.6. With only the radiative loss of a perfect absorber with that gap, a film's efficiency would be 5.9%.", "Spin–orbit coupling, which is left out, narrows the band gap by 0.07 eV, and may move the onsets by as much."]}, "run_times": {"this_property": ["HSE06 single point with band energies (18 atoms, 30 k-points, bands at 2 k-points): 34 s on 16 vCPUs (Intel Xeon).", "r²SCAN single point with independent-particle optics (18 atoms, 50 k-points, 148 bands, k·p interpolation between the k-points): 99 s on 4 vCPUs (Intel Xeon).", "r²SCAN single point with independent-particle optics (18 atoms, 50 k-points, 1 k-point for the optics, 29 empty bands): 31 s on 4 vCPUs (Intel Xeon).", "Together these used 18 vCPU-minutes."]}}